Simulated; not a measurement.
{"series": "Loss of I from BiIZ2 as a radical, in the gas", "what_changes": "the ligand Z, which stays", "about": "These values are gathered from the members' own records, and the series may have further members that aren't given here. A pair of members is compared in the methods that have both. The methods disagree on it if two put it in opposite orders, each by more than any stated margin, and it's otherwise too close to tell if one is within that margin. Signs are counted likewise. A percentage is null where the mean size is within the margin. Agreement between methods doesn't show that they're right.", "quantities": [{"quantity": "the reaction's enthalpy at 298 K, in kJ/mol", "methods_and_checks": ["Single points, in Gaussian bases, on PBE0-D3(BJ) structures, with shared vibrational and spin–orbit terms. CCSD(T) is in a triple-zeta basis, with MP2's correction to quadruple zeta. A member may never have been made. The check that follows covers only the members that are marked as within it. On 36 measured main-group bond enthalpies (nearly all to H, halogens or alkyls, and none of them to Ga or In), ωB97M-V is off by a mean of 10 kJ/mol (3.1%), and passes the marks that were set beforehand."], "members": [{"member": "BiH2I (Z = H)", "ωB97M-V": 182.0, "PBE0-D3(BJ)": 199.8, "r²SCAN-D4": 193.9, "ωB97M(2)": 195.1, "CCSD(T)": 191.3}, {"member": "BiMe2I (Z = Me)", "ωB97M-V": 208.5, "PBE0-D3(BJ)": 225.3, "r²SCAN-D4": 220.1, "ωB97M(2)": 223.1, "CCSD(T)": 219.2}, {"member": "BiCl2I (Z = Cl)", "ωB97M-V": 175.4, "PBE0-D3(BJ)": 196.9, "r²SCAN-D4": 195.1, "ωB97M(2)": 192.1, "CCSD(T)": 189.4}, {"member": "BiI3 (Z = I)", "ωB97M-V": 165.5, "PBE0-D3(BJ)": 187.4, "r²SCAN-D4": 183.4, "ωB97M(2)": 182.7, "CCSD(T)": 180.0}], "agreement": {"margin": 4.0, "all methods": {"on_each_member's_sign": {"agree": 4, "disagree": 0}, "on_each_pair's_order": {"agree": 5, "disagree": 0, "too_close_to_tell": 1}}, "PBE0-D3(BJ) against ωB97M-V": {"on_each_member's_sign": {"agree": 4, "disagree": 0}, "on_each_pair's_order": {"agree": 5, "disagree": 0, "too_close_to_tell": 1}, "mean_difference": 19.5, "mean_absolute_difference_as_percent_of_the_mean_size": 10.7, "mean_absolute_difference_in_changes_between_members_as_percent_of_their_mean_size": 14.0}, "r²SCAN-D4 against ωB97M-V": {"on_each_member's_sign": {"agree": 4, "disagree": 0}, "on_each_pair's_order": {"agree": 5, "disagree": 0, "too_close_to_tell": 1}, "mean_difference": 15.3, "mean_absolute_difference_as_percent_of_the_mean_size": 8.4, "mean_absolute_difference_in_changes_between_members_as_percent_of_their_mean_size": 22.3}, "ωB97M(2) against ωB97M-V": {"on_each_member's_sign": {"agree": 4, "disagree": 0}, "on_each_pair's_order": {"agree": 5, "disagree": 0, "too_close_to_tell": 1}, "mean_difference": 15.4, "mean_absolute_difference_as_percent_of_the_mean_size": 8.4, "mean_absolute_difference_in_changes_between_members_as_percent_of_their_mean_size": 10.6}, "CCSD(T) against ωB97M-V": {"on_each_member's_sign": {"agree": 4, "disagree": 0}, "on_each_pair's_order": {"agree": 5, "disagree": 0, "too_close_to_tell": 1}, "mean_difference": 12.1, "mean_absolute_difference_as_percent_of_the_mean_size": 6.6, "mean_absolute_difference_in_changes_between_members_as_percent_of_their_mean_size": 13.9}}}, {"quantity": "the length of the bond that breaks, in Å", "methods_and_checks": ["Relaxed in PBE0-D3(BJ), in the DFT code. On 33 measured gas-phase bond lengths, PBE0-D3(BJ) is off by a mean of 0.009 Å (0.5%), and passes the marks that were set beforehand."], "members": [{"member": "BiH2I (Z = H)", "PBE0-D3(BJ)": 2.806}, {"member": "BiMe2I (Z = Me)", "PBE0-D3(BJ)": 2.818}, {"member": "BiCl2I (Z = Cl)", "PBE0-D3(BJ)": 2.782}, {"member": "BiI3 (Z = I)", "PBE0-D3(BJ)": 2.794}]}]}